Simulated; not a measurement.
{"series": "on Ge(100)-(2×1), with one H on each dimer atom: a precursor of Si swaps Cl for the hydrogen of Ge–H", "what_changes": "the rest of the precursor", "about": "These values are gathered from the members' own records, and the series may have further members that aren't given here. A pair of members is compared in the methods that have both. The methods disagree on it if two put it in opposite orders, each by more than any stated margin, and it's otherwise too close to tell if one is within that margin. Signs are counted likewise. A percentage is null where the mean size is within the margin. Agreement between methods doesn't show that they're right.", "quantities": [{"quantity": "the barrier from the lowest earlier minimum on the surface to the saddle, in eV", "methods_and_checks": ["Plane-wave PAW DFT on slabs in the DFT code, with no zero-point terms. A learned potential proposed the structures, r²SCAN+rVV10 converged them, and any other method is a single point on those. This sort of step hasn't been checked against measurements. Where 17 of our saddles' energies from the gas were set against experiments, mostly for small molecules on silicon and metals, r²SCAN+rVV10 was off by 0.38 eV on average (70% of their mean size), and too low in 16. On the same structures the error was 0.30 eV (55%) in rev-vdW-DF2, 0.28 eV (51%) in RPBE. RPBE has no dispersion term, so can put a state that dispersion binds, as it does a large adsorbed molecule, far too high. The methods' agreement is therefore also counted without it. A value “on a cluster” is a hybrid's on the slab, corrected to the named method on a cluster that is cut from it, and so isn't independent of that hybrid's."], "members": [{"member": "SiCl₄", "r²SCAN+rVV10": 1.5, "CCSD(T) on a cluster": 1.77, "HSE06-D3(BJ)": 1.43, "rev-vdW-DF2": 1.31, "RPBE": 1.71, "ωB97M-V": 1.68}, {"member": "SiH₂Cl₂", "r²SCAN+rVV10": 1.34, "CCSD(T) on a cluster": 1.64, "HSE06-D3(BJ)": 1.33, "rev-vdW-DF2": 1.16, "RPBE": 1.44, "ωB97M-V": 1.51}, {"member": "Si₂Cl₆", "r²SCAN+rVV10": 1.35, "HSE06-D3(BJ)": 1.34, "rev-vdW-DF2": 1.16, "RPBE": 1.31, "ωB97M-V on a cluster": 1.49}], "agreement": {"margin": 0.03, "all methods but CCSD(T) on a cluster and RPBE and ωB97M-V on a cluster": {"on_each_member's_sign": {"agree": 3, "disagree": 0}, "on_each_pair's_order": {"agree": 2, "disagree": 0, "too_close_to_tell": 1}}, "all methods": {"on_each_member's_sign": {"agree": 3, "disagree": 0}, "on_each_pair's_order": {"agree": 2, "disagree": 0, "too_close_to_tell": 1}}, "HSE06-D3(BJ) against r²SCAN+rVV10": {"on_each_member's_sign": {"agree": 3, "disagree": 0}, "on_each_pair's_order": {"agree": 2, "disagree": 0, "too_close_to_tell": 1}, "mean_difference": -0.03, "mean_absolute_difference_as_percent_of_the_mean_size": 2.1, "mean_absolute_difference_in_changes_between_members_as_percent_of_their_mean_size": 37.5}, "rev-vdW-DF2 against r²SCAN+rVV10": {"on_each_member's_sign": {"agree": 3, "disagree": 0}, "on_each_pair's_order": {"agree": 2, "disagree": 0, "too_close_to_tell": 1}, "mean_difference": -0.187, "mean_absolute_difference_as_percent_of_the_mean_size": 13.4, "mean_absolute_difference_in_changes_between_members_as_percent_of_their_mean_size": 6.3}, "ωB97M-V against r²SCAN+rVV10": {"on_each_member's_sign": {"agree": 2, "disagree": 0}, "on_each_pair's_order": {"agree": 1, "disagree": 0}, "mean_difference": 0.175, "mean_absolute_difference_as_percent_of_the_mean_size": 12.3, "mean_absolute_difference_in_changes_between_members_as_percent_of_their_mean_size": 6.3}, "RPBE against r²SCAN+rVV10": {"on_each_member's_sign": {"agree": 3, "disagree": 0}, "on_each_pair's_order": {"agree": 2, "disagree": 0, "too_close_to_tell": 1}, "mean_difference": 0.09, "mean_absolute_difference_as_percent_of_the_mean_size": 8.4, "mean_absolute_difference_in_changes_between_members_as_percent_of_their_mean_size": 156.3}, "CCSD(T) on a cluster against r²SCAN+rVV10": {"on_each_member's_sign": {"agree": 2, "disagree": 0}, "on_each_pair's_order": {"agree": 1, "disagree": 0}, "mean_difference": 0.285, "mean_absolute_difference_as_percent_of_the_mean_size": 20.1, "mean_absolute_difference_in_changes_between_members_as_percent_of_their_mean_size": 18.7}}}, {"quantity": "the largest rise on the whole way from the reactants to the products, any desorption included, in eV", "methods_and_checks": ["Plane-wave PAW DFT on slabs in the DFT code, with no zero-point terms. A learned potential proposed the structures, r²SCAN+rVV10 converged them, and any other method is a single point on those. This sort of step hasn't been checked against measurements. Where 17 of our saddles' energies from the gas were set against experiments, mostly for small molecules on silicon and metals, r²SCAN+rVV10 was off by 0.38 eV on average (70% of their mean size), and too low in 16. On the same structures the error was 0.30 eV (55%) in rev-vdW-DF2, 0.28 eV (51%) in RPBE. RPBE has no dispersion term, so can put a state that dispersion binds, as it does a large adsorbed molecule, far too high. The methods' agreement is therefore also counted without it. A value “on a cluster” is a hybrid's on the slab, corrected to the named method on a cluster that is cut from it, and so isn't independent of that hybrid's."], "members": [{"member": "SiCl₄", "r²SCAN+rVV10": 1.5, "CCSD(T) on a cluster": 1.77, "HSE06-D3(BJ)": 1.43, "rev-vdW-DF2": 1.31, "RPBE": 2.1, "ωB97M-V": 1.68}, {"member": "SiH₂Cl₂", "r²SCAN+rVV10": 1.34, "CCSD(T) on a cluster": 1.64, "HSE06-D3(BJ)": 1.33, "rev-vdW-DF2": 1.16, "RPBE": 1.69, "ωB97M-V": 1.51}, {"member": "Si₂Cl₆", "r²SCAN+rVV10": 1.35, "HSE06-D3(BJ)": 1.34, "rev-vdW-DF2": 1.16, "RPBE": 1.93, "ωB97M-V on a cluster": 1.49}], "agreement": {"margin": 0.03, "all methods but CCSD(T) on a cluster and RPBE and ωB97M-V on a cluster": {"on_each_member's_sign": {"agree": 3, "disagree": 0}, "on_each_pair's_order": {"agree": 2, "disagree": 0, "too_close_to_tell": 1}}, "all methods": {"on_each_member's_sign": {"agree": 3, "disagree": 0}, "on_each_pair's_order": {"agree": 2, "disagree": 0, "too_close_to_tell": 1}}, "HSE06-D3(BJ) against r²SCAN+rVV10": {"on_each_member's_sign": {"agree": 3, "disagree": 0}, "on_each_pair's_order": {"agree": 2, "disagree": 0, "too_close_to_tell": 1}, "mean_difference": -0.03, "mean_absolute_difference_as_percent_of_the_mean_size": 2.1, "mean_absolute_difference_in_changes_between_members_as_percent_of_their_mean_size": 37.5}, "rev-vdW-DF2 against r²SCAN+rVV10": {"on_each_member's_sign": {"agree": 3, "disagree": 0}, "on_each_pair's_order": {"agree": 2, "disagree": 0, "too_close_to_tell": 1}, "mean_difference": -0.187, "mean_absolute_difference_as_percent_of_the_mean_size": 13.4, "mean_absolute_difference_in_changes_between_members_as_percent_of_their_mean_size": 6.3}, "ωB97M-V against r²SCAN+rVV10": {"on_each_member's_sign": {"agree": 2, "disagree": 0}, "on_each_pair's_order": {"agree": 1, "disagree": 0}, "mean_difference": 0.175, "mean_absolute_difference_as_percent_of_the_mean_size": 12.3, "mean_absolute_difference_in_changes_between_members_as_percent_of_their_mean_size": 6.3}, "RPBE against r²SCAN+rVV10": {"on_each_member's_sign": {"agree": 3, "disagree": 0}, "on_each_pair's_order": {"agree": 2, "disagree": 0, "too_close_to_tell": 1}, "mean_difference": 0.51, "mean_absolute_difference_as_percent_of_the_mean_size": 36.5, "mean_absolute_difference_in_changes_between_members_as_percent_of_their_mean_size": 156.3}, "CCSD(T) on a cluster against r²SCAN+rVV10": {"on_each_member's_sign": {"agree": 2, "disagree": 0}, "on_each_pair's_order": {"agree": 1, "disagree": 0}, "mean_difference": 0.285, "mean_absolute_difference_as_percent_of_the_mean_size": 20.1, "mean_absolute_difference_in_changes_between_members_as_percent_of_their_mean_size": 18.7}}}, {"quantity": "the saddle's energy from the gas, in eV", "methods_and_checks": ["Plane-wave PAW DFT on slabs in the DFT code, with no zero-point terms. A learned potential proposed the structures, r²SCAN+rVV10 converged them, and any other method is a single point on those. This sort of step hasn't been checked against measurements. Where 17 of our saddles' energies from the gas were set against experiments, mostly for small molecules on silicon and metals, r²SCAN+rVV10 was off by 0.38 eV on average (70% of their mean size), and too low in 16. On the same structures the error was 0.30 eV (55%) in rev-vdW-DF2, 0.28 eV (51%) in RPBE. RPBE has no dispersion term, so can put a state that dispersion binds, as it does a large adsorbed molecule, far too high. The methods' agreement is therefore also counted without it. A value “on a cluster” is a hybrid's on the slab, corrected to the named method on a cluster that is cut from it, and so isn't independent of that hybrid's."], "members": [{"member": "SiCl₄", "r²SCAN+rVV10": 1.16, "CCSD(T) on a cluster": 1.34, "HSE06-D3(BJ)": 0.93, "rev-vdW-DF2": 1.02, "RPBE": 2.1, "ωB97M-V": 1.23}, {"member": "SiH₂Cl₂", "r²SCAN+rVV10": 1.05, "CCSD(T) on a cluster": 1.28, "HSE06-D3(BJ)": 0.9, "rev-vdW-DF2": 0.9, "RPBE": 1.69, "ωB97M-V": 1.15}, {"member": "Si₂Cl₆", "r²SCAN+rVV10": 0.85, "HSE06-D3(BJ)": 0.6, "rev-vdW-DF2": 0.72, "RPBE": 1.93, "ωB97M-V on a cluster": 0.77}], "agreement": {"margin": 0.03, "all methods but CCSD(T) on a cluster and RPBE and ωB97M-V on a cluster": {"on_each_member's_sign": {"agree": 3, "disagree": 0}, "on_each_pair's_order": {"agree": 2, "disagree": 0, "too_close_to_tell": 1}}, "all methods": {"on_each_member's_sign": {"agree": 3, "disagree": 0}, "on_each_pair's_order": {"agree": 1, "disagree": 1, "too_close_to_tell": 1}}, "HSE06-D3(BJ) against r²SCAN+rVV10": {"on_each_member's_sign": {"agree": 3, "disagree": 0}, "on_each_pair's_order": {"agree": 2, "disagree": 0, "too_close_to_tell": 1}, "mean_difference": -0.21, "mean_absolute_difference_as_percent_of_the_mean_size": 20.6, "mean_absolute_difference_in_changes_between_members_as_percent_of_their_mean_size": 32.3}, "rev-vdW-DF2 against r²SCAN+rVV10": {"on_each_member's_sign": {"agree": 3, "disagree": 0}, "on_each_pair's_order": {"agree": 3, "disagree": 0}, "mean_difference": -0.14, "mean_absolute_difference_as_percent_of_the_mean_size": 13.7, "mean_absolute_difference_in_changes_between_members_as_percent_of_their_mean_size": 6.5}, "ωB97M-V against r²SCAN+rVV10": {"on_each_member's_sign": {"agree": 2, "disagree": 0}, "on_each_pair's_order": {"agree": 1, "disagree": 0}, "mean_difference": 0.085, "mean_absolute_difference_as_percent_of_the_mean_size": 7.7, "mean_absolute_difference_in_changes_between_members_as_percent_of_their_mean_size": 27.3}, "RPBE against r²SCAN+rVV10": {"on_each_member's_sign": {"agree": 3, "disagree": 0}, "on_each_pair's_order": {"agree": 2, "disagree": 1}, "mean_difference": 0.887, "mean_absolute_difference_as_percent_of_the_mean_size": 86.9, "mean_absolute_difference_in_changes_between_members_as_percent_of_their_mean_size": 141.9}, "CCSD(T) on a cluster against r²SCAN+rVV10": {"on_each_member's_sign": {"agree": 2, "disagree": 0}, "on_each_pair's_order": {"agree": 1, "disagree": 0}, "mean_difference": 0.205, "mean_absolute_difference_as_percent_of_the_mean_size": 18.6, "mean_absolute_difference_in_changes_between_members_as_percent_of_their_mean_size": 45.5}}}, {"quantity": "the adsorption energy, in eV", "methods_and_checks": ["Plane-wave PAW DFT on slabs in the DFT code, with no zero-point terms. A learned potential proposed the structures, r²SCAN+rVV10 converged them, and any other method is a single point on those. This sort of step hasn't been checked against measurements. Where 17 of our saddles' energies from the gas were set against experiments, mostly for small molecules on silicon and metals, r²SCAN+rVV10 was off by 0.38 eV on average (70% of their mean size), and too low in 16. On the same structures the error was 0.30 eV (55%) in rev-vdW-DF2, 0.28 eV (51%) in RPBE. RPBE has no dispersion term, so can put a state that dispersion binds, as it does a large adsorbed molecule, far too high. The methods' agreement is therefore also counted without it. A value “on a cluster” is a hybrid's on the slab, corrected to the named method on a cluster that is cut from it, and so isn't independent of that hybrid's."], "members": [{"member": "SiCl₄", "r²SCAN+rVV10": -0.34, "CCSD(T) on a cluster": -0.43, "HSE06-D3(BJ)": -0.5, "rev-vdW-DF2": -0.29, "RPBE": 0.39, "ωB97M-V": -0.44}, {"member": "SiH₂Cl₂", "r²SCAN+rVV10": -0.29, "CCSD(T) on a cluster": -0.36, "HSE06-D3(BJ)": -0.44, "rev-vdW-DF2": -0.26, "RPBE": 0.26, "ωB97M-V": -0.37}, {"member": "Si₂Cl₆", "r²SCAN+rVV10": -0.5, "HSE06-D3(BJ)": -0.75, "rev-vdW-DF2": -0.44, "RPBE": 0.62, "ωB97M-V on a cluster": -0.72}], "agreement": {"margin": 0.03, "all methods but CCSD(T) on a cluster and RPBE and ωB97M-V on a cluster": {"on_each_member's_sign": {"agree": 3, "disagree": 0}, "on_each_pair's_order": {"agree": 2, "disagree": 0, "too_close_to_tell": 1}}, "all methods": {"on_each_member's_sign": {"agree": 0, "disagree": 3}, "on_each_pair's_order": {"agree": 0, "disagree": 3}}, "HSE06-D3(BJ) against r²SCAN+rVV10": {"on_each_member's_sign": {"agree": 3, "disagree": 0}, "on_each_pair's_order": {"agree": 3, "disagree": 0}, "mean_difference": -0.187, "mean_absolute_difference_as_percent_of_the_mean_size": 49.6, "mean_absolute_difference_in_changes_between_members_as_percent_of_their_mean_size": 47.6}, "rev-vdW-DF2 against r²SCAN+rVV10": {"on_each_member's_sign": {"agree": 3, "disagree": 0}, "on_each_pair's_order": {"agree": 2, "disagree": 0, "too_close_to_tell": 1}, "mean_difference": 0.0467, "mean_absolute_difference_as_percent_of_the_mean_size": 12.4, "mean_absolute_difference_in_changes_between_members_as_percent_of_their_mean_size": 14.3}, "ωB97M-V against r²SCAN+rVV10": {"on_each_member's_sign": {"agree": 2, "disagree": 0}, "on_each_pair's_order": {"agree": 1, "disagree": 0}, "mean_difference": -0.09, "mean_absolute_difference_as_percent_of_the_mean_size": 28.6, "mean_absolute_difference_in_changes_between_members_as_percent_of_their_mean_size": 40.0}, "RPBE against r²SCAN+rVV10": {"on_each_member's_sign": {"agree": 0, "disagree": 3}, "on_each_pair's_order": {"agree": 0, "disagree": 3}, "mean_difference": 0.8, "mean_absolute_difference_as_percent_of_the_mean_size": 212.4, "mean_absolute_difference_in_changes_between_members_as_percent_of_their_mean_size": 271.4}, "CCSD(T) on a cluster against r²SCAN+rVV10": {"on_each_member's_sign": {"agree": 2, "disagree": 0}, "on_each_pair's_order": {"agree": 1, "disagree": 0}, "mean_difference": -0.08, "mean_absolute_difference_as_percent_of_the_mean_size": 25.4, "mean_absolute_difference_in_changes_between_members_as_percent_of_their_mean_size": 40.0}}}, {"quantity": "the reaction energy, in eV", "methods_and_checks": ["Plane-wave PAW DFT on slabs in the DFT code, with no zero-point terms. A learned potential proposed the structures, r²SCAN+rVV10 converged them, and any other method is a single point on those. This sort of step hasn't been checked against measurements. Where 17 of our saddles' energies from the gas were set against experiments, mostly for small molecules on silicon and metals, r²SCAN+rVV10 was off by 0.38 eV on average (70% of their mean size), and too low in 16. On the same structures the error was 0.30 eV (55%) in rev-vdW-DF2, 0.28 eV (51%) in RPBE. RPBE has no dispersion term, so can put a state that dispersion binds, as it does a large adsorbed molecule, far too high. The methods' agreement is therefore also counted without it. A value “on a cluster” is a hybrid's on the slab, corrected to the named method on a cluster that is cut from it, and so isn't independent of that hybrid's."], "members": [{"member": "SiCl₄", "r²SCAN+rVV10": 0.08, "CCSD(T) on a cluster": 0.1, "HSE06-D3(BJ)": 0.01, "rev-vdW-DF2": -0.01, "RPBE": 0.03, "ωB97M-V": 0.09}, {"member": "SiH₂Cl₂", "r²SCAN+rVV10": 0.17, "CCSD(T) on a cluster": 0.19, "HSE06-D3(BJ)": 0.11, "rev-vdW-DF2": 0.09, "RPBE": 0.16, "ωB97M-V": 0.18}, {"member": "Si₂Cl₆", "r²SCAN+rVV10": 0.17, "HSE06-D3(BJ)": 0.11, "rev-vdW-DF2": 0.1, "RPBE": 0.11, "ωB97M-V on a cluster": 0.14}], "agreement": {"margin": 0.03, "all methods but CCSD(T) on a cluster and RPBE and ωB97M-V on a cluster": {"on_each_member's_sign": {"agree": 2, "disagree": 0, "too_close_to_tell": 1}, "on_each_pair's_order": {"agree": 2, "disagree": 0, "too_close_to_tell": 1}}, "all methods": {"on_each_member's_sign": {"agree": 2, "disagree": 0, "too_close_to_tell": 1}, "on_each_pair's_order": {"agree": 2, "disagree": 0, "too_close_to_tell": 1}}, "HSE06-D3(BJ) against r²SCAN+rVV10": {"on_each_member's_sign": {"agree": 2, "disagree": 0, "too_close_to_tell": 1}, "on_each_pair's_order": {"agree": 2, "disagree": 0, "too_close_to_tell": 1}, "mean_difference": -0.0633, "mean_absolute_difference_as_percent_of_the_mean_size": 45.2, "mean_absolute_difference_in_changes_between_members_as_percent_of_their_mean_size": 11.1}, "rev-vdW-DF2 against r²SCAN+rVV10": {"on_each_member's_sign": {"agree": 2, "disagree": 0, "too_close_to_tell": 1}, "on_each_pair's_order": {"agree": 2, "disagree": 0, "too_close_to_tell": 1}, "mean_difference": -0.08, "mean_absolute_difference_as_percent_of_the_mean_size": 57.1, "mean_absolute_difference_in_changes_between_members_as_percent_of_their_mean_size": 22.2}, "ωB97M-V against r²SCAN+rVV10": {"on_each_member's_sign": {"agree": 2, "disagree": 0}, "on_each_pair's_order": {"agree": 1, "disagree": 0}, "mean_difference": 0.01, "mean_absolute_difference_as_percent_of_the_mean_size": 8.0, "mean_absolute_difference_in_changes_between_members_as_percent_of_their_mean_size": 0.0}, "RPBE against r²SCAN+rVV10": {"on_each_member's_sign": {"agree": 2, "disagree": 0, "too_close_to_tell": 1}, "on_each_pair's_order": {"agree": 2, "disagree": 0, "too_close_to_tell": 1}, "mean_difference": -0.04, "mean_absolute_difference_as_percent_of_the_mean_size": 28.6, "mean_absolute_difference_in_changes_between_members_as_percent_of_their_mean_size": 55.6}, "CCSD(T) on a cluster against r²SCAN+rVV10": {"on_each_member's_sign": {"agree": 2, "disagree": 0}, "on_each_pair's_order": {"agree": 1, "disagree": 0}, "mean_difference": 0.02, "mean_absolute_difference_as_percent_of_the_mean_size": 16.0, "mean_absolute_difference_in_changes_between_members_as_percent_of_their_mean_size": 0.0}}}]}